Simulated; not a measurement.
{"formula": "La6Bi5Te", "space_group": "C2/m", "property": "surface energy and work function", "of": {"face": "(1 3 1)", "termination": "La6Bi5Te, with La6Bi5Te at 3.30 Å beneath it as cut"}, "method": {"name": "r²SCAN+rVV10 on a slab", "program": "dft", "known_error": "In our r²SCAN tests, work functions were 0.2 eV too low on average and up to 0.7 (37 faces of 16 crystals), and five elements' mean surface energies within 21% of measurement; compounds' are untested."}, "notes": ["The surface stress is rough: in our test on one face of a metal, it went from 0.8 to 1.9 N/m with the mesh and the thickness.", "The cut breaks 7.7 La–Bi (3.29 to 3.30 Å) and 1.5 La–Te (3.32 Å) bonds per nm², for the two new faces together.", "The slab is bare and stoichiometric. A learned potential (PET-OMat) chose its cut and starting positions, from which r²SCAN+rVV10 relaxed it. A reconstruction may have been missed, and no other thickness was tried.", "The values leave out spin–orbit coupling."], "structure": {"cell": {"a": 8.082, "b": 13.997, "c": 8.082, "beta": 109.48}, "sites": [["La", "4i", 0.2484, 0, 0.7515], ["La", "8j", 0.2485, 0.1677, 0.2486], ["Bi", "2a", 0, 0, 0], ["Bi", "4g", 0, 0.334, 0], ["Bi", "4h", 0, 0.1669, 0.5], ["Te", "2d", 0, 0.5, 0.5]], "relaxed_in": "r²SCAN+rVV10", "starting_structure": "a calculated one from the Alexandria database", "slab": {"atoms": 48, "thickness_A": 13.2, "surface_cell": {"a": 10.43, "b": 13.2, "gamma": 71.6}}}, "values": {"surface_energy_J_per_m2": 0.64, "work_function_eV": 3.4, "tensile_surface_stress_averaged_over_directions_N_per_m": 0.8, "outer_atoms_move_out_from_slab_middle_A": {"La": -0.13, "Bi": 0.1, "Te": 0.05}}, "ground_state": {"method": "r²SCAN+rVV10", "program": "dft", "energy_above_hull_meV_per_atom": 0, "magnetic_order": "none"}, "run_times": {"this_property": ["The learned potential PET-OMat, first guess at the structure, which DFT may not use (12 atoms): 12 s on 4 vCPUs (AMD EPYC).", "The learned potential PET-OMat, screening and relaxations of candidate slabs, 3 runs (at most 112 atoms): from 35 s (1 face) to 4.7 min (17 faces) on 16 vCPUs (AMD EPYC), summing to 5.9 min.", "r²SCAN+rVV10 relaxation in a fixed cell, 3 runs (cell with vacuum, 4 steps): from 55 s to 3.5 min (both of those: 48 atoms, 12 k-points) on 16 vCPUs, summing to 6.0 min.", "r²SCAN+rVV10 single point, 6 runs: from 22 s (12 atoms, 480 k-points) to 2.4 min (48 atoms, 30 k-points, cell with vacuum) on 16 vCPUs, summing to 7.7 min.", "Together these used 5.2 vCPU-hours.", "These runs were for 3 cuts of its faces together."]}}